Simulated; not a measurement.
{"formula": "RbCl", "space_group": "Fm-3m", "property": "the optical frequencies, with the atoms that move in each", "method": {"name": "lattice dynamics at Γ, starting from the crystal as relaxed in BEEF-vdW", "program": "VASP 6.6.1", "run_in": "BEEF-vdW", "as_run": ["VASP calculated the vibrations at Γ from displacements in BEEF-vdW, for the relaxed crystal."], "in_general": "The harmonic frequencies at the zone centre of the primitive cell are calculated in the ground state's own method and magnetic order, for a metal or an insulator. They leave out the longitudinal shift, anharmonicity and the rest of the zone, so they can't show that a crystal is stable. Against 15 or more crystals' measurements, r²SCAN's and HSE06's highest frequency was typically 2 or 3% off, more if soft. Our DFT code gives the force constants, or VASP the forces on displaced atoms, from which our own scripts take them. The scripts impose the crystal's symmetry and the acoustic sum rule, and find the modes."}, "notes": ["VASP calculated the vibrations at Γ from displacements in BEEF-vdW, for the relaxed crystal."], "structure": {"cell": {"a": 6.764}, "sites": [["Rb", "4a", 0, 0, 0], ["Cl", "4b", 0.5, 0.5, 0.5]], "relaxed_in": "BEEF-vdW", "starting_structure": "a measured one from the Crystallography Open Database"}, "values": {"lowest_optical_vibration_at_Γ_in_cm⁻¹": 104, "highest_vibration_at_Γ_without_the_longitudinal_shift_in_cm⁻¹": 104}, "notes_on_the_results": {"notes": ["Optical vibrations at Γ in cm⁻¹: 104 (×3). Its kinetic energy is 71% Cl and 29% Rb. In a polar crystal these are the transverse frequencies.", "Each element's frequency in cm⁻¹, if one of its atoms moved in every primitive cell, all in step, with the other atoms held, as a root mean square over sites and directions: Rb 56 and Cl 87. The root mean square of all the frequencies at Γ, with the three acoustic ones as zero, is 74 cm⁻¹."]}, "run_times": {"this_calculation": ["VASP, BEEF-vdW forces in one displaced cell for Γ phonons, 2 runs (2 atoms, 5×5×5 k-mesh): 37 to 38 s each on 16 vCPUs."]}}